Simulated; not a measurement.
{"formula": "RbLuNiS3", "space_group": "P2_1/m", "property": "band gap", "method": {"name": "HSE06, without phonons or spin–orbit coupling", "program": "dft", "known_error": "In our tests on 44 magnetic insulators of 3d metals, HSE06 missed the measured gap, mostly an edge of absorption, by 0.7 eV on average, and was usually too wide."}, "notes": ["Whether the gap is direct is judged in the zone of the magnetic cell, which is twice as large as the crystal's primitive cell and folds its bands.", "HSE06 can open a false gap in a magnetic chalcogenide, pnictide or intermetallic compound of V, Cr, Fe, Co or Ni that is really a metal, or make a real gap far too wide: in one of our tests three times the measured one.", "The remaining notes are on the crystal's structure and ground state.", "r²SCAN's large moments can open a gap in a chalcogenide or pnictide of Fe, Co or Ni that is really a metal, as FeSe is, though a real gap may also be over twice as wide.", "r²SCAN+rVV10 can choose the wrong magnetic order, or give one to a crystal that really has none."], "caution": "Some of these results are doubtful; see the notes after them.", "values": {"band_gap_eV": 1.65, "gap_type": "indirect", "least_direct_gap_eV": 1.85}, "structure": {"cell": {"a": 8.875, "b": 3.869, "c": 9.172, "beta": 109.6}, "sites": [["Rb", "2e", 0.2034, 0.25, 0.2353], ["Lu", "2e", 0.6672, 0.25, 0.1403], ["Ni", "2e", 0.0798, 0.25, 0.5935], ["S", "2e", 0.1232, 0.25, 0.8516], ["S", "2e", 0.5315, 0.25, 0.8383], ["S", "2e", 0.8177, 0.25, 0.458]], "relaxed_in": "r²SCAN+rVV10", "starting_structure": "a calculated one from the Open Quantum Materials Database"}, "ground_state": {"method": "r²SCAN+rVV10", "program": "dft", "energy_above_hull_meV_per_atom": 71, "band_gap_eV": 0.17, "magnetic_order": "antiferromagnetic"}, "notes_on_the_results": {"notes": ["HSE06's state is the lower of two that were found with the d or f orbitals filled differently, by 26 meV per atom.", "The remaining notes are on the crystal's structure and ground state.", "In its magnetic order, a distortion strains the crystal by up to 0.6% and shifts atoms by up to 0.02 Å, which is averaged out in the structure that is given."]}, "run_times": {"this_property": ["HSE06 single point with band energies, 2 runs (24 atoms, 18 k-points, bands at 8 k-points, spin-polarised): 2.3 to 7.8 min each on 32 vCPUs (Intel Xeon).", "PBEsol+U single point, 2 runs (24 atoms, 8 k-points, spin-polarised): 26 to 29 s each on 4 vCPUs (Intel Xeon).", "PBEsol+U search for the lowest filling of the orbitals (24 atoms, 8 k-points, spin-polarised, light settings): 13 min on 4 vCPUs (Intel Xeon).", "Together these used 6.3 vCPU-hours."]}}